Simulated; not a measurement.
{"formula": "V2MoSe6", "space_group": "C2/m", "property": "plasma frequency and Fermi velocity", "method": {"name": "r²SCAN+rVV10", "program": "The DFT code and BoltzTraP2 26.3.1", "known_error": "In our tests on 28 metals, its plasma frequencies missed the measured ones by 13% in the median and were mostly too high, most of all in the magnets Fe and FeSn, at 1.7 and 2.6 times the measured."}, "notes": ["BoltzTraP2 interpolated the bands from 861 irreducible k-points. The sums over the Fermi surface are at 300 K, without spin–orbit coupling. The plasma frequency is Drude's, unscreened. All electrons are taken to have one mean free path λ, which isn't calculated. Correlations that make electrons heavier are left out.", "These are the figures of the magnetic order that is given, and can change much with that order.", "The remaining notes are on the crystal's structure and ground state.", "r²SCAN+rVV10 can give a metal moments that are too large, or that the real one lacks, and can choose the wrong order."], "caution": "Some of these results are doubtful; see the notes after them.", "values": {"plasma_frequency_eV": 0.81, "rms_fermi_velocity_1e5_m_per_s": 1.92, "resistivity_times_mean_free_path_1e-16_ohm_m2": 159, "lowest_plasma_frequency_eV": 0.4, "highest_plasma_frequency_eV": 1.16, "resistivity_times_mean_free_path_along_best_axis_1e-16_ohm_m2": 84.2, "resistivity_times_mean_free_path_along_worst_axis_1e-16_ohm_m2": 520}, "structure": {"cell": {"a": 16.064, "b": 3.321, "c": 7.506, "beta": 112.16}, "sites": [["V", "4i", 0.3472, 0, 0.6965], ["Mo", "2a", 0, 0, 0], ["Se", "4i", 0.1695, 0, 0.0803], ["Se", "4i", 0.1728, 0, 0.5663], ["Se", "4i", 0.4964, 0, 0.2551]], "relaxed_in": "r²SCAN+rVV10", "starting_structure": "a calculated one from the Alexandria database"}, "ground_state": {"method": "r²SCAN+rVV10", "program": "dft", "energy_above_hull_meV_per_atom": 85, "magnetic_order": "antiferromagnetic"}, "notes_on_the_results": {"notes": ["The plasma frequency is 1.16 eV along b, 0.69 at 29° from the normal to the ab plane and 0.40 at 8° from [10−1], with a root mean square of 0.81. On their own k-mesh, these sums have 0.14 states per eV and atom at the Fermi level.", "The resistivity times λ is 84.2 × 10⁻¹⁶ Ω m² along b, 199 at 23° from the normal to the ab plane and 520 at 3° from [10−1], with a harmonic mean of 159.", "In this method it has few carriers, whose number rests on a slight overlap of the bands, so these figures are only rough.", "The remaining notes are on the crystal's structure and ground state.", "The ground state's bands, in r²SCAN+rVV10, touch or overlap only slightly, and that functional can close a real gap."]}, "run_times": {"this_property": ["r²SCAN+rVV10 single point with band energies, 5 runs (9 atoms, 560 k-points, spin-polarised): from 47 s (bands at 128 k-points) to 88 s (bands at 320 k-points) on 16 vCPUs, summing to 6.0 min.", "BoltzTraP2, band interpolation and Boltzmann transport, 3 runs (9 atoms, 10 bands): from 4 s (128 irreducible k-points) to 7 s (861 irreducible k-points) on 4 vCPUs (AMD EPYC), summing to 16 s.", "Together these used 97 vCPU-minutes."]}}